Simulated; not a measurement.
{"film": "hydrogenated amorphous silicon carbonitride (SiCN:H) with 21% H", "guest": "In", "method": "Plane-wave PAW DFT in our DFT code, at Γ, in fixed periodic cells with one added atom of the guest. Many starts were proposed by a learned potential, and r²SCAN found every structure here, with a cutoff of 330 eV, coarse grids and a held total spin. Energies are single points at those structures, with a free spin and the program's search for lower electronic states, in r²SCAN, r²SCAN+rVV10 and PBEsol at 570 eV, and in HSE06 and DD-PBE0 at 510 eV. (The cutoffs are smooth, and the program's warnings quote their upper ends, 10% higher.) Another method may prefer another site, spin or path than r²SCAN's. DD-PBE0 is PBE0 with 1/ε∞ of exact exchange, here 0.23. A full shell with a wide gap was tested for a magnetic state only in r²SCAN. There is no spin–orbit coupling, and no thermal or zero-point term. A cell's highest filled and lowest empty Kohn–Sham levels are given where they lie at the guest, shifted for its images, which can put them outside the gap.", "cells": "The film is modelled by 5 periodic cells, with no surface, which were chosen from 12 for a low energy and a wide gap. Each was built from chosen groups, with no dangling bond, by Wooten, Winer and Weaire's bond switching on our own rough springs, at a chosen 2.35 g/cm³, so its chemistry is assumed, and a deposited film has more defects. The learned potential PET-MAD-S 1.6 then relaxed each, with or without a brief anneal, and kept whichever of 60 or more local disturbances lowered it, and r²SCAN+rVV10 relaxed it to zero stress. This record uses 2 of them. Once relaxed, the first has one twofold N.", "check_against_measurements": "We found no measured energy of solution or charge level to check these against. Ten ions' bonds in silica, two silicate glasses and As₂Se₃ were a mean of 3.7% from those in X-ray absorption, and mostly too long, which missed our mark of 3%. The measured ions have compensating charges nearby, which these lack, and six are in a glass of another composition.", "known_errors": "Cells scatter by a median 0.14 eV, and in 10 trials another seed's first search moved the stablest energy by a mean of 0.15 eV (each about 6% of a typical one), and at worst by 0.65 eV. In cells four times as large, 9 energies at charge +1 moved by a mean of 0.02 eV (about 1%), 16 at +2 by 0.10 eV (2%), and 10 at higher charges by 0.25 eV (5%), and at worst by 0.53 eV. About a tenth of charged sites have a potential that is centred away from the guest, and can be further off. VASP's r²SCAN, at the same structures, differed from 21 energies of solution by a mean of 0.04 eV (1.5%). A search twice as hard found a site over 0.1 eV lower for 16 of 81 charges, and ended that much higher for 3. Real films have rarer and deeper sites, and other defects, than a few small cells do, and their density may differ.", "film_alone": {"atoms_in_a_cell": {"Si": 46, "N": 32, "C": 26, "H": 28}, "density_g_per_cm3": 2.51, "r²SCAN_permittivity_at_Γ_as_a_median_of_three_cells": {"static": 7.48, "optical": 4.29}, "gap_at_Γ_eV": {"r²SCAN": 3.16, "r²SCAN+rVV10": 3.14, "PBEsol": 2.68, "HSE06": 3.91, "DD-PBE0": 4.5}, "flaws_summed_over_these_cells": {"N with 2 bonds": 1, "C with 5 bonds": 1, "Si with 5 bonds": 1, "N with 4 bonds": 1}}, "definitions": "An energy of solution is that of moving one atom from its own crystal (tetragonal In, relaxed in each semilocal method on a dense mesh), or from the vacuum, to the lowest site found in a cell. Any electrons go to or from the middle of that method's gap. A real contact sets another Fermi level, and each eV higher adds the charge × 1 eV, so a negative energy needn't mean that the metal dissolves. A charge is the whole cell's, and needn't be the guest's oxidation state. Its images are corrected by Kumagai and Oba's scheme. Charges from 0 to +3 were tried. A learned potential relaxed over 100 starts in a cell, in its voids and its bonds, and at each charge r²SCAN relaxed the lowest few and some others. The guest replaces no atom, so a slow reaction with the film could end lower. A charge has values only if r²SCAN leaves no loose electron, hole or spin in the film in at least half of the cells, though the film's own bonds may take up or give a pair of electrons. A level under 0 or over the gap lies in a band. Two of the film's atoms count as bonded up to 0.33 Å over their covalent radii's sum, unless both are Si, Ge, B or P and they share two or more N, O or C neighbours. A bond is listed as broken or made only if their distance also changes by over 0.5 Å, and a metal's contacts with metals, Si or Ge aren't listed.", "stablest_charge_at_mid-gap": {"r²SCAN": "+1", "r²SCAN+rVV10": "+1", "PBEsol": "+1", "HSE06": "+1", "DD-PBE0": "+1"}, "its_mean_energy_of_solution_eV": {"from_its_crystal": {"r²SCAN+rVV10": 0.97, "PBEsol": 1.12}, "from_the_free_atom": {"r²SCAN+rVV10": -1.67, "PBEsol": -1.61, "HSE06": -1.1, "DD-PBE0": -1.12}}, "references'_moments_μB": {"the_free_atom": 1.0}, "mean_charge_levels_over_the_valence_edge_eV": {"r²SCAN": {"+3/+1": 0.01}, "r²SCAN+rVV10": {"+3/+1": 0.01}, "PBEsol": {"+3/+1": -0.13}, "HSE06": {"+3/+1": 0.52}, "DD-PBE0": {"+3/+1": 0.81}}, "methods_agree_on": {"the_stablest_charge": true, "the_sign_from_its_crystal": true, "the_sign_from_the_free_atom": true}, "by_charge": {"+1": {"mean_from_its_crystal_eV": {"r²SCAN+rVV10": 0.97, "PBEsol": 1.12}, "mean_from_the_free_atom_eV": {"r²SCAN+rVV10": -1.67, "PBEsol": -1.61, "HSE06": -1.1, "DD-PBE0": -1.12}, "r²SCAN_lowest_sites": {"cell 1": {"from_its_crystal_eV": 1.52, "charge_correction_in_that_eV": 0.19, "film's_bonds_changed": {"broken": {"Si–N": 3, "Si–H": 1, "Si–C": 2}, "made": {"Si–H": 1, "Si–C": 1, "Si–N": 3}}, "neighbours_Å": "N 2.67, Si 3.05", "guest's_Bader_charge_e": 0.77, "cell's_moment_μB": 0}, "cell 2": {"charge_correction_in_that_eV": 0.22, "film's_bonds_changed": {"broken": {"Si–C": 1, "C–H": 1}, "made": {"Si–C": 1, "C–H": 1}}, "neighbours_Å": "N 2.60", "guest's_Bader_charge_e": 0.75, "cell's_moment_μB": 0, "atoms_within_3.6_Å_of_the_guest_xyz": "H 0.07 2.05 1.41; N -1.20 0.30 -2.29; N -2.25 -1.22 1.01; H 1.21 -2.40 -0.88; H -0.53 -0.22 -2.87; N -2.44 1.84 0.62; H -0.71 0.89 2.98; H 1.53 0.12 -2.87; Si -3.19 0.24 0.65; H 2.27 2.59 0.19"}}}, "+2": {"mean_from_its_crystal_eV": {"r²SCAN+rVV10": 2.66, "PBEsol": 2.78}, "mean_from_the_free_atom_eV": {"r²SCAN+rVV10": 0.02, "PBEsol": 0.06, "HSE06": 0.51, "DD-PBE0": 0.52}, "r²SCAN_lowest_sites": {"cell 1": {"from_its_crystal_eV": 2.96, "charge_correction_in_that_eV": 0.76, "film's_bonds_changed": {"broken": {"Si–N": 2, "Si–C": 2}, "made": {"Si–C": 1, "Si–N": 2}}, "neighbours_Å": "C 2.08, N 2.15, N 2.19, H 2.30, Si 2.62", "guest's_Bader_charge_e": 1.3, "cell's_moment_μB": 1.0, "guest's_Hirshfeld_moment_μB": 0.18, "highest_filled_level": {"over_the_film's_valence_edge_eV": -0.4, "share_on_the_guest": 0.12}, "lowest_empty_level": {"over_the_film's_valence_edge_eV": 0.87, "share_on_the_guest": 0.17}, "atoms_within_3.6_Å_of_the_guest_xyz": "C -2.07 -0.13 0.05; N 0.80 0.99 -1.73; N 1.68 -1.27 0.61; H -0.65 -2.18 -0.31; Si 1.94 1.64 0.65; H -2.46 0.72 0.62; H -2.41 -1.04 0.55; Si 1.77 -0.71 2.25; H -0.59 -0.89 2.87; Si -0.42 1.93 -2.35; Si -0.19 -2.65 -1.63; N -0.83 2.87 -0.96; N 0.22 -0.34 3.12; Si 2.63 -1.75 -0.78; N -0.13 -1.46 -2.91; Si -2.92 0.09 -1.60; N 1.08 3.09 0.81; Si 2.42 1.19 -2.12; C 2.54 0.99 2.28"}, "cell 2": {"charge_correction_in_that_eV": 0.72, "film's_bonds_changed": {"broken": {"Si–C": 1, "C–H": 1}, "made": {"Si–C": 1, "C–H": 1}}, "neighbours_Å": "N 2.62", "guest's_Bader_charge_e": 0.76, "cell's_moment_μB": 1.0, "atoms_within_3.6_Å_of_the_guest_xyz": "H 0.03 2.05 1.39; N -1.22 0.31 -2.30; N -2.30 -1.23 0.99; H 1.18 -2.39 -0.91; H -0.54 -0.21 -2.86; N -2.47 1.85 0.61; H -0.74 0.90 2.96; H 1.60 0.12 -2.84; Si -3.21 0.25 0.61; H 2.24 2.59 0.17; H 3.59 0.02 -0.09"}}}, "+3": {"mean_from_its_crystal_eV": {"r²SCAN+rVV10": 4.09, "PBEsol": 4.05}, "mean_from_the_free_atom_eV": {"r²SCAN+rVV10": 1.44, "PBEsol": 1.33, "HSE06": 1.76, "DD-PBE0": 1.76}, "r²SCAN_lowest_sites": {"cell 1": {"charge_correction_in_that_eV": 1.77, "film's_bonds_changed": {"broken": {"Si–C": 2}, "made": {"Si–C": 1, "Si–N": 2}}, "neighbours_Å": "C 2.17, N 2.27, N 2.43, N 2.55, N 2.70", "guest's_Bader_charge_e": 1.47, "cell's_moment_μB": 0, "lowest_empty_level": {"over_the_film's_valence_edge_eV": 1.0, "share_on_the_guest": 0.28}}, "cell 2": {"charge_correction_in_that_eV": 1.48, "film's_bonds_changed": {"broken": {"Si–C": 3, "C–H": 1}, "made": {"Si–C": 1, "C–C": 1, "C–H": 1}}, "neighbours_Å": "N 2.69", "guest's_Bader_charge_e": 0.78, "cell's_moment_μB": 0, "atoms_within_3.6_Å_of_the_guest_xyz": "H -0.04 2.09 1.31; N -1.23 0.33 -2.37; H 1.13 -2.35 -1.02; N -2.41 -1.18 0.95; H -0.54 -0.18 -2.93; H -0.76 0.91 2.86; N -2.53 1.91 0.53; Si -3.25 0.29 0.51; H 2.17 2.62 0.07; H 1.61 0.12 -3.02; H 3.54 0.02 -0.24; N -0.48 -1.88 2.97"}}}}, "charges_with_no_value": {"0": "In r²SCAN much of the spin lies in the film, away from the guest, in most or all of the cells."}, "doubts": ["Some of these results are doubtful; see the notes after them."], "notes_on_the_results": {"doubts": ["The search found the cell lower at mid-gap at charge 0, which has no value.", "At charge +1 in cell 1, the guest binds to or undoes a flaw of the cell's own (C with 5 bonds, N with 2 bonds), which may hold some of the charge, and may be rarer in a real film.", "At charge +1 in cell 1, the film ends 2.39 eV lower in r²SCAN once the guest is taken out again, and that gain isn't counted.", "At charge +1 in cell 2, the film ends 0.70 eV lower in r²SCAN once the guest is taken out again, and that gain isn't counted.", "At charge +2 in cell 1, the guest binds to or undoes a flaw of the cell's own (N with 2 bonds), which may hold some of the charge, and may be rarer in a real film.", "At charge +2 in cell 1, a site that was lower only by the film's own settling was passed over.", "At charge +2 in cell 1, the film ends 0.92 eV lower in r²SCAN once the guest is taken out again, and that gain isn't counted.", "At charge +2 in cell 2, in r²SCAN, r²SCAN+rVV10, PBEsol, HSE06 and DD-PBE0, a hole lies in the film, or in a new bond between its anions.", "At charge +2 in cell 2, the film ends 0.70 eV lower in r²SCAN once the guest is taken out again, and that gain isn't counted.", "At charge +3 in cell 1, the guest binds to or undoes a flaw of the cell's own (N with 2 bonds), which may hold some of the charge, and may be rarer in a real film.", "At charge +3 in cell 1, the film ends 0.92 eV lower in r²SCAN once the guest is taken out again, and that gain isn't counted.", "At charge +3 in cell 2, the film is close to its structure at another charge, which ends 0.70 eV lower in r²SCAN once the guest is taken out, and that gain isn't counted here either."]}, "run_times": ["the guest's starting places, by geometry alone, 2 runs: 13 s each on 4 vCPUs (AMD EPYC).", "relaxations with a learned potential, and not DFT, 16 runs (133 atoms): 7 to 35 s each on one shared H100.", "relaxations at each charge, in r²SCAN at the searches' cutoff, in our DFT code, 2 runs (133 atoms): 1,568 to 1,793 s each on 8 vCPUs (Intel Xeon).", "single points in r²SCAN, then r²SCAN+rVV10, then PBEsol, with the search for lower states, in our DFT code, 8 runs (132 to 133 atoms): 62 to 462 s each on 8 vCPUs (AMD EPYC, AMD EPYC 9755).", "single points in HSE06, then DD-PBE0, with the search for lower states, in our DFT code, 2 runs (132 atoms): 12 s each on one H200.", "relaxations at each charge, in r²SCAN at the searches' cutoff, in our DFT code, 3 runs (133 atoms): 224 to 544 s each on 4 vCPUs (AMD EPYC 9755, Intel Xeon).", "relaxations of the film with the guest taken out, in r²SCAN at the searches' cutoff, in our DFT code, 5 runs (132 atoms): 51 to 779 s each on 4 vCPUs (AMD EPYC, AMD EPYC 9755, Intel Xeon).", "single points in r²SCAN, with the search for lower states, in our DFT code, 5 runs (132 atoms): 43 to 347 s each on 8 vCPUs (AMD EPYC 9755, Intel Xeon).", "single points in HSE06, then DD-PBE0, with the search for lower states, in our DFT code, 6 runs (133 atoms): 14 to 38 s each on one H100.", "the free atom in r²SCAN, in our DFT code (1 atoms): 252 s on 8 vCPUs (AMD EPYC).", "the free atom in r²SCAN+rVV10, in our DFT code (1 atoms): 210 s on 8 vCPUs (AMD EPYC).", "the free atom in PBEsol, in our DFT code (1 atoms): 164 s on 8 vCPUs (AMD EPYC).", "the free atom in HSE06, in our DFT code (1 atoms): 143 s on 8 vCPUs (AMD EPYC).", "the free atom in DD-PBE0, in our DFT code (1 atoms): 913 s on 8 vCPUs (Intel Xeon).", "the guest's own crystal, relaxed in r²SCAN, in our DFT code (1 atoms): 46 s on 8 vCPUs (AMD EPYC).", "the guest's own crystal, relaxed in r²SCAN+rVV10, in our DFT code (1 atoms): 32 s on 8 vCPUs (AMD EPYC).", "the guest's own crystal, relaxed in PBEsol, in our DFT code (1 atoms): 26 s on 8 vCPUs (AMD EPYC)."]}